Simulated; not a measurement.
{"formula": "MgNi14Cu", "space_group": "Amm2", "property": "relaxed structure and formation energy", "method": {"name": "r²SCAN", "program": "dft", "known_error": "On magnetic metals in our tests, it missed measured formation enthalpies by 0.08 eV per atom and volumes by 2% on average. Its competing phases and elements may have used any of our builds. Put on one zero, their energies agreed within 0.13 meV per atom in nine of ten, but about one magnetic run in fifty ended in another state."}, "notes": ["A learned potential took the relaxation's first steps, and DFT finished it. No distortion of lower symmetry was looked for, except any that an order of spins or orbitals brings, so the crystal may be unstable against one.", "The hull is built from a list of measured and predicted phases of these elements, in the same method. Most of those were relaxed by a learned potential and then loosely by DFT, which in a few left the potential's cell as it was.", "In our tests the cohesive energies of 22 transition metals missed by 0.4 eV per atom on average, and a compound carries its elements' errors in proportion.", "The states at the Fermi level are averaged over about 0.1 eV.", "A label such as Ni1 counts that element's sites, in the structure's order.", "The formation energy is relative to hcp Mg, ferromagnetic fcc Ni and fcc Cu.", "Our list of phases has no other structure of this formula, so none was compared.", "r²SCAN can give a metal moments that are too large, or that the real one lacks, and can choose the wrong order."], "structure": {"cell": {"a": 8.152, "b": 4.957, "c": 8.608}, "sites": [["Mg", "2a", 0, 0, 0], ["Ni", "2b", 0.5, 0, 0.1681], ["Ni", "2b", 0.5, 0, 0.6674], ["Ni", "4c", 0.248, 0, 0.3326], ["Ni", "4c", 0.2542, 0, 0.8311], ["Ni", "4d", 0, 0.2502, 0.7494], ["Ni", "4e", 0.5, 0.2489, 0.4161], ["Ni", "8f", 0.2565, 0.2481, 0.5843], ["Cu", "2a", 0, 0, 0.5015]], "relaxed_in": "r²SCAN", "before_relaxation": {"source": "a calculated one from the Alexandria database", "space_group": "Amm2", "cell": {"a": 8.229, "b": 5.019, "c": 8.7}, "sites": [["Mg", "2a", 0, 0, 0], ["Ni", "2b", 0.5, 0, 0.1674], ["Ni", "2b", 0.5, 0, 0.667], ["Ni", "4c", 0.2484, 0, 0.3323], ["Ni", "4c", 0.2545, 0, 0.8307], ["Ni", "4d", 0, 0.2494, 0.7493], ["Ni", "4e", 0.5, 0.2494, 0.4164], ["Ni", "8f", 0.2564, 0.2479, 0.5847], ["Cu", "2a", 0, 0, 0.5009]]}}, "values": {"formation_energy_eV_per_atom": 0.028, "energy_above_hull_meV_per_atom": 59, "cohesive_energy_eV_per_atom": 4.39, "band_gap_eV": 0.0, "states_at_fermi_level_per_eV_per_atom": 1.03, "unenhanced_sommerfeld_coefficient_mJ_per_K2_per_mol_of_atoms": 2.42, "density_g_per_cm3": 8.68, "volume_Å3_per_atom": 10.87, "magnetic_order": "ferromagnetic", "kind_of_order_is_decided_in_this_method": true, "net_moment_μB_per_formula_unit": 8.95, "dimensions_of_bonding": 3, "is_polar": true, "nearest_neighbours_Å": {"Ni–Ni": 2.44, "Ni–Cu": 2.47, "Mg–Cu": 2.48}, "neighbours": {"Mg": "2 Cu at 2.48 Å and 10 Ni at 2.48 to 2.54 Å [anticuboctahedron]", "Ni1, Ni2 and Ni6": "12 Ni at 2.44 to 2.50 Å [anticuboctahedron]", "Ni3": "11 Ni (6 at 2.48, 2 at 2.49 and 3 at 2.50 Å) and 1 Cu at 2.49 Å [cuboctahedron]", "Ni4": "11 Ni at 2.45 to 2.52 Å and 1 Mg at 2.53 Å [cuboctahedron]", "Ni5": "2 Cu at 2.47 and 2.50 Å, 8 Ni (4 at 2.48, 2 at 2.52 and 2 at 2.53 Å) and 2 Mg at 2.48 and 2.49 Å [anticuboctahedron]", "Ni7": "10 Ni at 2.44 to 2.53 Å, 1 Cu at 2.53 Å and 1 Mg at 2.54 Å [cuboctahedron]", "Cu": "10 Ni at 2.47 to 2.53 Å and 2 Mg at 2.48 Å [anticuboctahedron]"}, "lowest_mixture_of_other_formulas": [{"formula": "Ni", "share_of_atoms": 0.75}, {"formula": "MgNi2", "space_group": "P6_3/mmc", "share_of_atoms": 0.188, "formation_energy_eV_per_atom": -0.167, "structure_is_from": "the Materials Project"}, {"formula": "Cu", "share_of_atoms": 0.062}], "energy_above_that_mixture_meV_per_atom": 59}, "run_times": {"relaxation_and_ground_state": ["The learned potential PET-OMat, first guess at the structure, which DFT may not use (16 atoms): 8 s on 4 vCPUs (AMD EPYC).", "r²SCAN single point, 2 runs (16 atoms): 47 s (180 k-points, light settings) and 63 s (48 k-points, spin-polarised) on 4 vCPUs (Intel Xeon).", "r²SCAN single point, 16 runs: from 25 s (16 atoms, 192 k-points, spin-polarised, light settings) to 7.6 min (32 atoms, 648 k-points, spin-polarised) on 16 vCPUs, summing to 23 min.", "r²SCAN relaxation, 3 runs (5 steps): from 35 s (16 atoms, 256 k-points) to 8.7 min (32 atoms, 648 k-points, spin-polarised) on 16 vCPUs, summing to 10 min.", "r²SCAN single point (16 atoms, 180 k-points, spin-polarised, light settings): 7.0 min on 16 vCPUs (Intel Xeon).", "r²SCAN single point with band energies (16 atoms, 1,296 k-points, bands at 223 k-points, spin-polarised): 5.0 min on 16 vCPUs (Intel Xeon).", "Together these used 12 vCPU-hours."]}}